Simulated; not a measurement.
{"formula": "InGaF4", "space_group": "C2/c", "property": "refractive index and optical absorption", "method": {"name": "r²SCAN by independent particles, moved to HSE06's gap, without excitons, local fields, phonons or spin–orbit coupling", "program": "dft", "known_error": "In our tests on 54 crystals with direct gaps over 1.2 eV, it missed the refractive index measured below the gap by 3% on average, while Abbe numbers were about a quarter too high, and absorption near the edge was often only half the measured."}, "notes": ["The onsets share the error of HSE06's gap. In our tests on 31 oxides and halides of Zn, Cd, Ga, In, Ge, Sn or Sb, HSE06's gap was nearly always narrower than the measured one, by 0.55 eV on average.", "Coordinates of k are in the reciprocal axes of the conventional cell.", "The remaining notes are on the crystal's structure and ground state.", "The gap of a halide in r²SCAN is typically 25 to 35% too narrow, by our tests."], "values": {"refractive_index_at_long_wavelengths": 1.85, "electronic_permittivity": 3.42, "refractive_index_at_589_nm": 1.93, "refractive_index_at_589_nm_by_polarisation": {"perpendicular to the bc plane": 1.8, "along b": 1.93, "along c": 2.07}, "birefringence_at_long_wavelengths": 0.185, "birefringence_at_589_nm": 0.269, "abbe_number": 13, "onset_of_direct_absorption_at_1_per_μm_eV": 3.65, "onset_above_band_gap_eV": 0.78, "onset_of_direct_absorption_at_10_per_μm_eV": 3.89, "direct_absorption_at_589_nm_per_μm": 0, "efficiency_of_an_ideal_solar_cell_0.5_μm_thick_by_direct_absorption_percent": 1.4}, "structure": {"cell": {"a": 13.333, "b": 5.036, "c": 5.349, "beta": 108.03}, "sites": [["In", "4e", 0, 0.2327, 0.25], ["Ga", "4c", 0.25, 0.25, 0], ["F", "8f", 0.1131, 0.3744, 0.9171], ["F", "8f", 0.2107, 0.0458, 0.6795]], "relaxed_in": "r²SCAN", "starting_structure": "a calculated one from the Open Quantum Materials Database"}, "ground_state": {"method": "r²SCAN", "program": "dft", "energy_above_hull_meV_per_atom": 0, "magnetic_order": "none"}, "notes_on_the_results": {"notes": ["Every transition is moved up by 0.55 eV, which makes the least direct gap 2.87 eV, as in HSE06. That is also its band gap.", "The transition across r²SCAN's least direct gap, at the zone-boundary point k = (1, 0, 0), is forbidden or nearly so: its Kane energy 2|p|²/m is under 0.01 eV. The first transition at that point whose mean Kane energy is 1 eV or more lies 1.01 eV higher.", "Direct absorption that is under 1 per μm, but can still matter in a thick piece, begins at the least direct gap of 2.87 eV.", "Some polarisation reaches 1 per μm at 3.42 eV, and at 4.06 eV all of them do, a spread of 0.64 eV. The first polarisation lies along b and the last perpendicular to the bc plane, 90° apart.", "Up to 10 eV, the mean ε₂, smoothed, has peaks of 6.1 at 4.2 eV, 4.0 at 6.8 eV and 1.5 at 7.7 eV.", "Sunlight (AM1.5G) offers 2.6 mA/cm² above the band gap of 2.87 eV, of which a film 500 nm thick on a mirror, with no reflection at its front, absorbs 0.6. With only the radiative loss of a perfect absorber with that gap, a film's efficiency would be 1.4%."]}, "run_times": {"this_property": ["HSE06 single point with band energies (12 atoms, 60 k-points, bands at 3 k-points): 26 s on 16 vCPUs (AMD EPYC).", "r²SCAN single point with independent-particle optics, 2 runs (12 atoms, 120 k-points): 14 s (1 k-point for the optics, 18 empty bands) and 5.9 min (37 empty bands) on 4 vCPUs (AMD EPYC).", "Together these used 31 vCPU-minutes."]}}